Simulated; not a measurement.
{"formula": "Rb2CuMnI6", "space_group": "Cm", "property": "Bader charges", "method": {"name": "r²SCAN+U+rVV10 (U = 1.7 eV on Mn), with Bader's analysis of the density", "program": "our DFT code", "known_error": "In our tests on over 100 crystals, our DFT code's and VASP's mean charges of an element differed by 0.01 e in the median, and by about 0.3 e at most, in perchlorates, where our DFT code's match a calculation with all the electrons."}, "notes": ["Sites are numbered by element in the order of the structure's list, and are given only where an element's atoms differ by 0.05 e or more.", "A Bader charge is not an oxidation state: in a salt it's usually smaller, and in an alloy it also counts how the atoms share the space.", "Our own script averages the atoms' charges, and gives any maximum of the density on a bond between two like atoms of a non-metal or metalloid to those atoms.", "Electrons between the atoms, as in an electride, count as an atom's unless the density has a maximum there.", "The values leave out spin–orbit coupling.", "The remaining notes are on the crystal's structure and ground state.", "r²SCAN binds monovalent Cu in halides too weakly against divalent Cu and the metal, by 0.3 to 0.5 eV for each Cu atom in our tests against measurement. So it makes the real CuCl, CuBr and CuI unstable, and halides with less Cu too stable.", "r²SCAN+U+rVV10 can choose the wrong magnetic order, or give one to a crystal that really has none."], "caution": "The crystal's structure or ground state is in some doubt; see the notes after the results.", "structure": {"cell": {"a": 13.264, "b": 8.042, "c": 8.823, "beta": 126.69}, "sites": [["Rb", "2a", 0, 0, 0], ["Rb", "2a", 0.4928, 0, 0.5278], ["Cu", "2a", 0.2333, 0, 0.6482], ["Mn", "2a", 0.7654, 0, 0.2692], ["I", "2a", 0.0265, 0, 0.6063], ["I", "2a", 0.4663, 0, 0.915], ["I", "4b", 0.2029, 0.2655, 0.4448], ["I", "4b", 0.2893, 0.2553, 0.0814]], "relaxed_in": "r²SCAN+U+rVV10 (U = 1.7 eV on Mn)", "starting_structure": "a calculated one from the Alexandria database"}, "values": {"mean_charges_e": {"Rb": 0.85, "Cu": 0.49, "Mn": 1.19, "I": -0.56}, "charges_of_unlike_sites_e": {"I1": -0.54, "I2": -0.55, "I3": -0.55, "I4": -0.59}, "mean_basin_volumes_Å3": {"Rb": 30.9, "Cu": 15.6, "Mn": 13.5, "I": 47.6}}, "ground_state": {"method": "r²SCAN+U+rVV10", "program": "our DFT code", "energy_above_hull_meV_per_atom": 58, "magnetic_order": "ferromagnetic", "kind_of_order_is_decided_in_this_method": false}, "notes_on_the_results": {"notes": ["The remaining notes are on the crystal's structure and ground state.", "The crystal's relaxation moved far from the starting structure.", "The magnetic order is undecided, since the lowest states are too close to rank with confidence.", "The crystal comes out as a metal with its U, which suits insulators: a U favours moments, and an order of charges or orbitals that would open a gap can be missed.", "Spin–orbit coupling takes the ground state's density of states at the Fermi level from 0.10 to 0.12 per eV per atom."]}, "run_times": {"this_property": ["Our DFT code, r²SCAN+U+rVV10 single point with Bader charges (10 atoms, 240 k-points, spin-polarised): 4.5 min on 16 vCPUs (Intel Xeon)."]}}